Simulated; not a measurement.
{"formula": "Mn3Co", "space_group": "Cmcm", "property": "phonon-limited electrical resistivity", "method": {"name": "An attempt at harmonic phonons and their coupling to the electrons by linear response in r²SCAN, without spin–orbit coupling, and then at the Boltzmann equation, whose result our own script scales to the converged plasma energy", "program": "dft", "known_error": "In our tests it gave 0.35 to 1.6 times the measured resistivities of 37 compounds, and typically 0.85 times."}, "notes": ["Its metals are perfectly ordered here, and a real alloy of them may not be. The resistivity is the ordered model's. Scattering by disorder is left out, and can far outweigh the phonons', so the disordered alloy's may be many times higher.", "The remaining notes are on the crystal's structure and ground state.", "r²SCAN puts the magnetic metals Cr, Fe and Co too low in energy beside many of their compounds, so one that has been made can seem unstable, most of all where that element is among its competing phases.", "A non-collinear magnetic order, of which none was calculated, may be lower.", "r²SCAN can give a metal moments that are too large, or that the real one lacks, and can choose the wrong order.", "r²SCAN's large moments on Mn made several metals' volumes over 5% too large in our tests."], "caution": "Some of these results are doubtful; see the notes after them.", "values": {"resistivity_300K_microohm_cm": null}, "structure": {"cell": {"a": 5.593, "b": 8.612, "c": 4.277}, "sites": [["Mn", "4c", 0, 0.147, 0.25], ["Mn", "8g", 0.2479, 0.3882, 0.25], ["Co", "4c", 0, 0.6324, 0.25]], "relaxed_in": "r²SCAN", "starting_structure": "a calculated one from the Materials Project"}, "ground_state": {"method": "r²SCAN", "program": "dft", "energy_above_hull_meV_per_atom": 64, "magnetic_order": "ferrimagnetic"}, "notes_on_the_results": {"notes": ["No value is given. The ground state has moments, which a run in PBEsol didn't keep, and this calculation is of the crystal without them.", "r²SCAN relaxes it to a rather different crystal. The run for the linear response has 3.1 times as many states at the Fermi level as the ground state's, so its coupling could be that of another state. Relaxed again, its volume is 20.5% smaller, its cell's proportions change by 12%, its atoms move by up to 0.30 Å and its space group becomes P6_3/mmc. The run's numbers follow all the same. They may be far off.", "The DFT code relaxed the crystal again in r²SCAN, where its volume is 20.5% smaller, its cell's proportions change by 12%, its atoms move by up to 0.30 Å and its space group becomes P6_3/mmc. Linear response gave its harmonic phonons and their coupling to the electrons, on a mesh that stands for a supercell 12 Å wide. The electrons' smearing of 0.4 eV, with which the phonons were calculated, can hide a weak charge-density wave. For the sums over the Fermi surface, the phonons and their coupling were interpolated onto a much denser mesh.", "By the Boltzmann equation, phonons give a perfect crystal 31.9 μΩ cm at 300 K, as the inverse of its mean conductivity. It is 40.7 in the plane of a and b, and 22.3 along c.", "Carriers, in r²SCAN: a plasma energy of 5.16 eV, 1.44 states per eV per atom at the Fermi level, and a root mean square speed of 0.27 × 10⁶ m/s. The plasma energy is a root mean square over directions. It is 4.35 in the plane of a and b, and 6.48 along c. The density of states is averaged over much less than 0.1 eV, and a mean over that range differs from it.", "Scattering: λ = 0.80, and λ_tr = 0.84 with each collision counted by how much it turns the current. Half of λ_tr comes from phonons under 27.0 meV. The lifetime, by Drude's formula, is 5.76 fs.", "In μΩ cm, the resistivity is 1207 λ_tr over the square of the plasma energy in eV, times 0.91 for how fully 300 K excites the phonons, and times 0.92 for the rest: the current favours the states that scatter least, and the bands change within kT of the Fermi level. With only the temperature and the phonons' excitation changed, as in Ziman's formula, it rises by 0.396% per K at 300 K, and falls to 2.89 μΩ cm at 77 K, where that formula errs high. Half of the resistivity at 77 K comes from phonons under 22.4 meV.", "The mean free path, weighted by the current, is 2.57 nm. That is so short that a real crystal's resistivity would begin to saturate, below this value. A square wire 8 nm wide along c, the best of three directions at right angles, would have 26.0 μΩ cm, if its walls scatter every electron diffusely. Wires in other directions may differ: in our two tests on cubic metals, they gave up to 7% more in NiAl, and about twice as much in ReO₃.", "By Drude's formula, the resistivity is scaled from the plasma energy on the Fermi surface's mesh to the converged one. The mean free path isn't scaled, and its change with the mesh isn't given. With an eighth of the points on the mesh for the Fermi surface, the resistivity comes out within 1%, and the wire's differs by under 1%. The full mesh's density of states is within 3% of the converged one. The phonons' own mesh wasn't refined. The phonons were calculated directly at none of the wavevectors that would double the primitive cell, so an instability there could be missed.", "The Fermi level lies on a narrow peak, where the density of states is 36% above its mean over about 0.2 eV either way. The smeared phonons don't feel that peak, and scattering would wash it out, so λ may be too high. Spin fluctuations are left out, and if they are strong here they would add to the resistivity.", "The remaining notes are on the crystal's structure and ground state.", "The crystal's relaxation began in space group P6_3/mmc with 8 atoms in the primitive cell, and didn't keep that symmetry."]}, "run_times": {"this_property": ["r²SCAN single point (8 atoms, 90 k-points): 8 s on 4 vCPUs (Intel Xeon).", "r²SCAN relaxation, 3 runs (8 atoms): from 9 s (504 k-points, 4 steps) to 14 s (1,100 k-points, 4 steps) on 16 vCPUs, summing to 33 s.", "r²SCAN DFPT electron–phonon coupling with its ground state, Boltzmann resistivity and Eliashberg equations (8 atoms, 9×9×9 k-mesh, 3×3×3 q-mesh, 22×22×22 fine k- and q-mesh): 14 min on 60 vCPUs (Intel Xeon).", "Together these used 15 vCPU-hours."]}}